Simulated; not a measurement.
{"formula": "MgIn2", "space_group": "P2/m", "property": "electric field gradients and quadrupole couplings", "method": {"name": "r²SCAN", "program": "dft", "known_error": "In our tests on 74 crystals, 83 quadrupole couplings of various elements lay typically 10% from the measured ones, and within 25% four times in five, though small ones can be far off."}, "notes": ["The gradients are for atoms at rest. Vzz is the tensor's principal value of largest size. A coupling is the size of eQVzz/h, for the isotope's tabulated quadrupole moment Q (Stone, IAEA, INDC(NDS)-0833, 2021). A site's number counts its element's sites in the structure's order.", "Spin–orbit coupling is left out, which can move the gradients at and beside In. In our tests it moved some heavy elements' by next to nothing, and Bi's in Bi₂Se₃ by over half."], "caution": "Some of these results are doubtful; see the notes after them.", "structure": {"cell": {"a": 4.604, "b": 4.445, "c": 7.332, "beta": 108.02}, "sites": [["Mg", "2m", 0.3346, 0, 0.6709], ["In", "1a", 0, 0, 0], ["In", "1e", 0.5, 0.5, 0], ["In", "2n", 0.1741, 0.5, 0.3449]], "relaxed_in": "r²SCAN", "starting_structure": "a calculated one from the Alexandria database"}, "values": {"sites": {"Mg": {"Vzz_1e21_V_per_m2": -0.03}, "In1": {"Vzz_1e21_V_per_m2": -2.97, "asymmetry": 0.64, "Vzz_axis": "along a", "isotope": "115In", "quadrupole_coupling_size_MHz": 55.5, "highest_NQR_line_MHz": 8.94}, "In2": {"Vzz_1e21_V_per_m2": 4.09, "asymmetry": 0.19, "Vzz_axis": "along a", "isotope": "115In", "quadrupole_coupling_size_MHz": 76.3, "highest_NQR_line_MHz": 12.7}, "In3": {"Vzz_1e21_V_per_m2": 3.91, "asymmetry": 0.7, "Vzz_axis": "at 47° to its shortest bond (to In)", "isotope": "115In", "quadrupole_coupling_size_MHz": 73.1, "highest_NQR_line_MHz": 11.7}}}, "ground_state": {"method": "r²SCAN", "program": "dft", "energy_above_hull_meV_per_atom": 17, "magnetic_order": "none"}, "notes_on_the_results": {"notes": ["At In1, a coarser mesh of k-points changes the gradient by 9%.", "At In3, a coarser mesh of k-points changes the gradient by 6%.", "By Löwdin's projections, In1's p orbital along the axis of Vzz holds 0.77 electrons, and the two across it 0.68 each on average; In2's p orbital along the axis of Vzz holds 0.61 electrons, and the two across it 0.78 each on average; In3's p orbital along the axis of Vzz holds 0.70 electrons, and the two across it 0.87 each on average. These counts move charge from anions to cations, so they compare only between sites with like neighbours, and to about 0.03 electron. In our tests an imbalance of under 0.2 electron followed the gradient poorly.", "At Mg, a coarser mesh of k-points may change the gradient by up to a quarter, or by 0.04 × 10²¹ V/m² where it is small.", "At Mg the asymmetry comes out as 0.49, and 25Mg's coupling and highest NQR line as 0.136 and 0.039 MHz. Only Vzz is given as a value, and it shows only that the gradient is near zero, since in a metal so small a one may be mostly the k-mesh's noise.", "The remaining notes are on the crystal's structure and ground state.", "The crystal's structure is within 0.1 Å of space group Cmmm."]}, "run_times": {"this_property": ["r²SCAN single point with electric field gradients, 2 runs (6 atoms): 13 s (1,344 k-points) and 22 s (2,808 k-points) on 16 vCPUs.", "r²SCAN single point (6 atoms, 640 k-points): 22 s on 4 vCPUs (AMD EPYC).", "Together these used 11 vCPU-minutes."]}}